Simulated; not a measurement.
{"formula": "Sc6FeCu5", "space_group": "Immm", "property": "plasma frequency and Fermi velocity", "method": {"name": "r²SCAN", "program": "The DFT code and BoltzTraP2 26.3.1", "known_error": "In our tests on 28 metals, its plasma frequencies missed the measured ones by 13% in the median and were mostly too high, most of all in the magnets Fe and FeSn, at 1.7 and 2.6 times the measured."}, "notes": ["The sums over the Fermi surface are at 300 K, without spin–orbit coupling. The plasma frequency is Drude's, unscreened. All electrons are taken to have one mean free path λ, which isn't calculated. Correlations that make electrons heavier are left out.", "These are the figures of the magnetic order that is given, and can change much with that order.", "The remaining notes are on the crystal's structure and ground state.", "r²SCAN puts the magnetic metals Cr, Fe and Co too low in energy beside many of their compounds, so one that has been made can seem unstable, most of all where that element is among its competing phases.", "r²SCAN can give a metal moments that are too large, or that the real one lacks, and can choose the wrong order."], "caution": "Some of these results are doubtful; see the notes after them.", "structure": {"cell": {"a": 4.567, "b": 6.426, "c": 13.721}, "sites": [["Sc", "4g", 0, 0.2436, 0], ["Sc", "8l", 0, 0.2535, 0.3359], ["Fe", "2b", 0, 0.5, 0.5], ["Cu", "2c", 0.5, 0.5, 0], ["Cu", "4i", 0, 0, 0.165], ["Cu", "4j", 0.5, 0, 0.3329]], "relaxed_in": "r²SCAN", "starting_structure": "a calculated one from the Alexandria database"}, "values": {"plasma_frequency_eV": 3.45, "rms_fermi_velocity_1e5_m_per_s": 3.06, "resistivity_times_mean_free_path_1e-16_ohm_m2": 13.9, "lowest_plasma_frequency_eV": 3.13, "highest_plasma_frequency_eV": 3.93, "resistivity_times_mean_free_path_along_best_axis_1e-16_ohm_m2": 11.5, "resistivity_times_mean_free_path_along_worst_axis_1e-16_ohm_m2": 15.9}, "ground_state": {"method": "r²SCAN", "program": "dft", "energy_above_hull_meV_per_atom": 46, "magnetic_order": "antiferromagnetic"}, "notes_on_the_results": {"notes": ["The plasma frequency is 3.93 eV along b, 3.22 along a and 3.13 along c, with a root mean square of 3.45. On their own k-mesh, these sums have 0.81 states per eV and atom at the Fermi level.", "The resistivity times λ is 11.5 × 10⁻¹⁶ Ω m² along b, 15.2 along a and 15.9 along c, with a harmonic mean of 13.9.", "A check of the slopes at some points suggests that the interpolation makes the plasma frequency about 4% too low."]}, "run_times": {"this_property": ["r²SCAN single point with band energies, 68 runs (24 atoms, 240 k-points, spin-polarised): from 99 s (bands at 58 k-points) to 4.2 min (bands at 255 k-points) on 16 vCPUs (AMD EPYC), summing to 3.4 h.", "BoltzTraP2, band interpolation and Boltzmann transport, 4 runs (24 atoms, 28 bands): from 4 s (58 irreducible k-points) to 14 s (1,146 irreducible k-points) on 4 vCPUs (AMD EPYC), summing to 32 s.", "BoltzTraP2, band interpolation and Boltzmann transport, 2 runs (24 atoms, 28 bands): 44 s (3,172 irreducible k-points) and 3.7 min (9,182 irreducible k-points) on 32 vCPUs.", "Together these used 56 vCPU-hours."]}}